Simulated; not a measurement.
{"formula": "MgCd3S4", "space_group": "P-43m", "property": "point defect", "of": {"defect": "interstitial H"}, "method": {"name": "r²SCAN+rVV10 supercell at one k-point, searched from several starting structures in PBEsol, corrected for its size, and set against HSE06's band edges", "program": "VASP 6.6.1, with our DFT code for the band edges and the permittivity, and pydefect 0.10.1 for the correction", "known_error": "Hydrogen's levels were 0.07 eV from measured ones on average in eight semiconductors; formation energies were 0.5 eV off for Schottky and Frenkel pairs, nearly all in halides, and a like calculation of neutral oxygen vacancies was 0.8 eV off."}, "notes": ["Charges from +1 to −1 were calculated, in a supercell of 48 atoms whose images lie 10.0 Å apart. There, at one mean-value k-point, away from Γ, VASP relaxed ten defect structures with PBEsol, and then, with r²SCAN+rVV10, the best at each charge that the defect held. A relaxation stops, often at its first step in the second functional, once it is predicted to gain under 4 meV more in the first or 8 meV in the second, and that gain is counted. One that runs out of steps may have up to 50 meV left. The size correction (after Kumagai and Oba) uses a static permittivity of 8.1.", "H₂ is taken as no richer than at 1000 K and 1 bar, and all else is at 0 K. Steam and hydrogen's other gaseous compounds are counted only as solids at 0 K, so in a crystal that hydrogen reduces easily the true formation energy is higher.", "Only its likeliest places were calculated, so a lower one may have been missed. Only the nearest neighbours are listed, so longer bonds may be left out. HSE06 often makes so wide a gap too narrow, by a few tenths of an eV or, in the widest, by over 2 eV, so levels may lie further from one edge or both than is given, and one just inside the true gap may be missed. The edges' error also passes into the formation energies of charged states, and of those with a shallow or localised carrier.", "The remaining notes are on the crystal's structure and ground state.", "The gap in r²SCAN+rVV10 is typically 20 to 30% too narrow, by our tests."], "structure": {"cell": {"a": 5.798}, "sites": [["Mg", "1a", 0, 0, 0], ["Cd", "3c", 0, 0.5, 0.5], ["S", "4e", 0.2435, 0.2435, 0.2435]], "relaxed_in": "r²SCAN+rVV10", "starting_structure": "a calculated one from the Alexandria database"}, "values": {"host_band_gap_eV": 2.7, "stable_charges": [1, -1], "transition_levels": [{"charges": "+1/-1", "above_valence_band_eV": 2.12, "below_conduction_band_eV": 0.57}], "formation_energy_with_fermi_level_at_valence_band_top_eV": {"+1": 0.04, "-1": 4.29}, "formation_energy_with_fermi_level_in_mid_gap_eV": 1.39, "growth_for_these_energies": {"favours_the_defect": "most", "chemical_potentials_from_elements_at_0_K_eV": {"H": -0.71}, "in_equilibrium_with": ["H₂ gas at 1000 K and 1 bar"]}}, "ground_state": {"method": "r²SCAN+rVV10", "program": "our DFT code", "energy_above_hull_meV_per_atom": 17, "magnetic_order": "none"}, "notes_on_the_results": {"notes": ["Aligned by the mean electrostatic potential, HSE06's valence-band top lies 0.38 eV below r²SCAN+rVV10's, and its conduction-band bottom 0.22 eV above r²SCAN+rVV10's, whose gap is 2.09 eV with the supercell's settings. Unless it is said below, a deep level stays put while those edges move, so its depth changes by that edge's shift.", "The level (+1/−1) takes more than one electron at once (negative U), and there the charge 0 lies 0.53 eV higher by a hydrogen-like estimate.", "At a charge of +1, it has 1 S at 1.34 Å. At a charge of −1, it has 1 Mg at 2.05 Å and 3 Cd at 2.20 to 2.36 Å."]}, "run_times": {"this_property": ["Our DFT code, r²SCAN single point, 2 runs (8 atoms): 6 s (54 k-points) and 8 s (256 k-points) on 4 vCPUs (AMD EPYC).", "Our DFT code, r²SCAN single point with band energies, 3 runs (8 atoms): from 7 s (54 k-points, bands at 2 k-points) to 9 s (54 k-points, bands at 19 k-points) on 4 vCPUs (AMD EPYC), summing to 24 s.", "Our DFT code, HSE06 single point (8 atoms, 54 k-points): 14 s on 16 vCPUs (AMD EPYC).", "Our DFT code, r²SCAN DFPT Γ-point phonons, permittivity and Born charges with their ground state (8 atoms, 5×5×5 k-mesh, further k-points of its own for the field's response): 25 s on 16 vCPUs (AMD EPYC).", "pydefect, finite-size charge corrections, 13 runs: 2 to 4 s each on 4 vCPUs (AMD EPYC), summing to 34 s.", "Its runs, timed or not, include those on the perfect crystal, and any on an element, but not those behind its hull of competing phases."]}}